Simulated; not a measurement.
{"formula": "YMg2Pd3", "space_group": "P4/mmm", "property": "electric field gradients and quadrupole couplings", "method": {"name": "r²SCAN", "program": "our DFT code", "known_error": "In our tests on 74 crystals, 83 quadrupole couplings of various elements lay typically 10% from the measured ones, and within 25% four times in five, though small ones can be far off."}, "notes": ["The gradients are for atoms at rest. Vzz is the tensor's principal value of largest size. A coupling is the size of eQVzz/h, for the isotope's tabulated quadrupole moment Q (Stone, IAEA, INDC(NDS)-0833, 2021). A site's number counts its element's sites in the structure's order."], "caution": "Some of these results are doubtful; see the notes after them.", "values": {"sites": {"Y": {"Vzz_1e21_V_per_m2": -3.32, "asymmetry": 0.0}, "Mg": {"Vzz_1e21_V_per_m2": 0.15, "asymmetry": 0.0, "Vzz_axis": "along c (towards a neighbouring Mg)", "isotope": "25Mg", "quadrupole_coupling_size_MHz": 0.706, "highest_NQR_line_MHz": 0.212}, "Pd1": {"Vzz_1e21_V_per_m2": -1.44, "asymmetry": 0.0, "isotope": "105Pd", "quadrupole_coupling_size_MHz": 22.9, "highest_NQR_line_MHz": 6.87}, "Pd2": {"Vzz_1e21_V_per_m2": -1.09, "asymmetry": 0.0, "isotope": "105Pd", "quadrupole_coupling_size_MHz": 17.3, "highest_NQR_line_MHz": 5.2}}}, "structure": {"cell": {"a": 3.311, "c": 9.694}, "sites": [["Y", "1a", 0, 0, 0], ["Mg", "2g", 0, 0, 0.3455], ["Pd", "1d", 0.5, 0.5, 0.5], ["Pd", "2h", 0.5, 0.5, 0.1885]], "relaxed_in": "r²SCAN", "starting_structure": "a calculated one from the Alexandria database"}, "ground_state": {"method": "r²SCAN", "program": "our DFT code", "energy_above_hull_meV_per_atom": 43, "magnetic_order": "none"}, "notes_on_the_results": {"notes": ["The gradient at Pd1 and Pd2 is what is left of large parts that cancel. In our repeats of gradients over 0.3 × 10²¹ V/m² that passed our other checks, our DFT code's and VASP's sizes differed by over a quarter at 3 of 36 sites of Pd and 12 of 55 of Pt.", "At Y, Pd1 and Pd2, a coarser mesh of k-points may change the gradient by up to a quarter, or by 0.04 × 10²¹ V/m² where it is small."]}, "run_times": {"this_property": ["Our DFT code, r²SCAN single point with electric field gradients (6 atoms, 3,888 k-points): 15 s on 16 vCPUs (AMD EPYC).", "Our DFT code, r²SCAN single point with electric field gradients (6 atoms, 1,800 k-points): 17 s on 4 vCPUs (AMD EPYC).", "Together these used 5.1 vCPU-minutes."]}}